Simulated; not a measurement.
{"property": "how strain changes a hop's barrier", "host": "bixbyite In2O3", "formula": "In2O3", "defect": "an interstitial Ge", "symbol": "Ge_i", "method": "Plane-wave PAW DFT, in a supercell of 160 sites with one k-point away from Γ, Gaussian smearing of 0.01 eV and no symmetry, at 0 K and without vibrations, dispersion or spin–orbit coupling. The starts are the lowest form and the highest saddle of the lowest path for long-range travel that a search with elastic bands had found in r²SCAN, without strain and with an older build. r²SCAN relaxed the atoms to 0.005 eV/Å without strain, and to 0.01 at each strain of the series. The saddle, to twice those forces, came from a minimum-mode search that tested its curvature and order once but not its ends, and was mostly followed by relaxations across that mode and our own Newton steps along it. HSE06 and PBEsol each moved the atoms again, without strain. Each method has its own lattice and elastic constants, and its cutoff's middle is 570 eV in r²SCAN, 510 eV in HSE06 and 510 eV in PBEsol. Each relaxed cell was searched for lower electronic states. A strained one starts from the unstrained structure and magnetic order, so another form may come lower under strain. Dipoles come from the stress less the perfect supercell's, averaged over the defect's own symmetry. Charged formation energies have Kumagai and Oba's correction, with r²SCAN's static permittivity and its slope in the strain. Their dipoles take the band edge's own slope, in place of the program's estimated offset. A barrier is a plain difference of energies.", "known_error": "This kind missed its check against measurements. The main methods missed five measured migration volumes, all small, by 93% of their mean size on average. Only one was in a host with a gap, germanium, where r²SCAN has the right sign but over twice the size. No saddle's anisotropy was checked. A migration volume can depend on the supercell's size, mostly in oxides and Ge. In r²SCAN a larger supercell changed 13 of 77 migration volumes by over 10% and 0.5 Å³, with a median of 19% among those. Ten of them were among the 32 in oxides, and two among the five in Ge.", "definitions": "Strain and stress are positive in tension. The conventional cell's a lies along x and its b in the plane of x and y, and tensors are listed as xx, yy, zz, yz, xz and xy. The elastic dipole is minus the formation energy's slope in the strain, with the atoms' chemical potentials fixed. The relaxation volume is that energy's slope in the pressure, where 1 Å³ is 6.24 meV/GPa. It's the crystal's change of volume at a fixed number of sites. An atom's listed neighbours are only its nearest, and may leave out bonds that are over about a tenth longer. A charged defect's values depend on where its electrons go, and have the Fermi level tied to the valence band's top unless they name the conduction band. Where a strain splits either edge, dipoles and slopes take its mean. The barrier is the saddle's energy over the lowest form's, which needn't lie beside it, and leaves out the defect's formation. The migration dipole is the saddle's less the mean over the lowest form's orientations, and a positive migration volume means that pressure raises the barrier. Under biaxial strain the crystal is a film on the named plane with a free face, and under uniaxial stress a bar along the named direction with free sides, both by linear elasticity. Slopes are for the printed orientation under each equivalent plane or direction. The series takes at each sign the one that lowers the energy most, as if the defect could turn, and does so for the form and the saddle separately, so it gives the easiest copy of this hop, which needn't be enough for long-range travel. The barrier's slopes hold only while a strain splits the lowest form's orientations by less than kT.", "notes": ["In the search its energy depended noticeably on the supercell's size.", "Another form lay within 0.15 eV of the lowest, and could fall below it under strain.", "This charge needn't be the stable one at a given Fermi level."], "host_crystal": {"space_group": "Ia-3", "a_b_c_Å": {"r²SCAN": [10.157, 10.157, 10.157], "HSE06": [10.139, 10.139, 10.139], "PBEsol": [10.161, 10.161, 10.161]}, "volume_per_atom_Å3": {"r²SCAN": 13.1, "HSE06": 13.03, "PBEsol": 13.11}, "bulk_modulus_GPa": {"r²SCAN": 169, "HSE06": 171, "PBEsol": 159}, "elastic_constants_in_r²SCAN_GPa": {"C11": 254, "C12": 127, "C44": 65}, "band_gap_eV": {"r²SCAN": 1.67, "HSE06": 2.64, "PBEsol": 1.04}, "gap_under_pressure_meV_per_GPa": {"r²SCAN": 33.7, "HSE06": 37.1, "PBEsol": 33.1}}, "lowest_form": {"charge": 4, "net_spin_μB": 0, "structure_in_r²SCAN": {"point_group_within_0.1_Å": "2", "in_words": "One Ge lies between the sites, with 4 O at 1.73 to 1.77 Å. The host's other largest moves are O by 0.56 Å, O by 0.55 Å, In by 0.37 Å and In by 0.35 Å.", "nearest_atoms_Å": ["Ge 0.00 0.00 0.00", "O -0.93 -1.03 1.03", "O 0.93 -1.03 -1.03", "O 1.11 0.95 0.99", "O -1.11 0.95 -0.99", "In 0.00 -2.86 0.00", "In 0.13 0.53 -2.84"]}, "Bader_charges_and_volumes_in_r²SCAN": "Ge +2.40 e and 6.8 Å³; the perfect host's In +1.96 e and 12.3 Å³; the perfect host's O -1.30 e and 13.6 Å³", "elastic_dipole_eV": {"r²SCAN": [32.3, 30.1, 29.2, 0.0, -3.6, 0.0], "HSE06": [32.2, 29.9, 29.1, 0.0, -3.5, 0.0], "PBEsol": [30.9, 29.1, 28.4, 0.0, -3.4, 0.0]}, "relaxation_volume_Å3": {"r²SCAN": 28.9, "HSE06": 28.5, "PBEsol": 29.7}, "relaxation_volume_with_the_Fermi_level_at_the_conduction_band_Å3": {"r²SCAN": 50.6, "HSE06": 52.3, "PBEsol": 50.9}}, "saddle": {"charge": 4, "net_spin_μB": 0, "structure_in_r²SCAN": {"point_group_within_0.1_Å": "1", "in_words": "One Ge lies between the sites, with 5 O at 1.80 to 2.03 Å. One In lies between the sites, with 5 O at 2.04 to 2.30 Å and 1 Ge at 2.87 Å. A site of In, which in the perfect crystal has 6 neighbours at a mean 2.18 Å, is empty, with 2 O at 1.58 to 1.63 Å, 2 O at 2.31 to 2.39 Å and 2 O at 2.55 Å from its middle. The host's other largest moves are O by 0.84 Å, O by 0.74 Å, O by 0.69 Å and O by 0.58 Å.", "nearest_atoms_Å": ["In 0.28 0.30 1.32", "Ge -0.20 -0.24 -1.46", "O -1.19 -1.10 0.58", "O 1.04 0.93 -0.52", "O 1.02 -1.57 -1.35", "O -1.52 1.01 -1.32", "O -1.07 -1.22 -2.79", "O 0.83 0.59 -3.00", "O -1.29 1.53 1.74", "O 1.58 -1.26 1.66", "O 0.83 1.12 3.39"]}, "Bader_charges_and_volumes_in_r²SCAN": "Ge +2.40 e and 6.8 Å³; In +1.87 e and 12.0 Å³", "elastic_dipole_eV": {"r²SCAN": [29.2, 33.2, 15.1, -0.9, 10.1, -3.2], "HSE06": [29.5, 33.5, 15.3, -1.6, 10.5, -2.8], "PBEsol": [28.2, 31.9, 15.3, -0.7, 9.5, -2.9]}, "relaxation_volume_Å3": {"r²SCAN": 24.5, "HSE06": 24.5, "PBEsol": 25.3}, "relaxation_volume_with_the_Fermi_level_at_the_conduction_band_Å3": {"r²SCAN": 46.1, "HSE06": 48.2, "PBEsol": 46.5}}, "hop": {"largest_moves_between_its_ends": "Ge by (-0.5, 0.0, 1.4) Å, In by (0.8, 0.8, 0.8) Å and O by (0.0, 0.3, 0.8) Å", "barrier_eV": {"r²SCAN": 1.22, "HSE06": 1.27, "PBEsol": 1.06}, "migration_dipole_eV": {"r²SCAN": [-1.1, 2.9, -15.2, -0.9, 10.1, -3.2], "HSE06": [-0.6, 3.3, -14.9, -1.6, 10.5, -2.8], "PBEsol": [-1.1, 2.7, -14.0, -0.7, 9.5, -2.9]}, "migration_volume_Å3": {"r²SCAN": -4.2, "HSE06": -3.8, "PBEsol": -4.2}, "slopes_of_the_barrier": {"meV_per_%_of_biaxial_strain": {"(0 0 1)": {"r²SCAN": -170, "HSE06": -173, "PBEsol": -156}, "(0 1 0)": {"r²SCAN": 191, "HSE06": 188, "PBEsol": 178}, "(1 0 0)": {"r²SCAN": 113, "HSE06": 109, "PBEsol": 103}}, "meV_per_%_of_strain_under_uniaxial_stress": {"[1 1 0]": {"r²SCAN": -16, "HSE06": -21, "PBEsol": -14}, "[1 -1 0]": {"r²SCAN": -100, "HSE06": -95, "PBEsol": -90}, "[1 0 -1]": {"r²SCAN": 198, "HSE06": 203, "PBEsol": 186}, "[1 0 1]": {"r²SCAN": -68, "HSE06": -76, "PBEsol": -67}, "[0 1 -1]": {"r²SCAN": 26, "HSE06": 16, "PBEsol": 25}, "[0 1 1]": {"r²SCAN": 51, "HSE06": 58, "PBEsol": 44}}}, "classical_rates_with_an_assumed_prefactor_of_1e13_per_s": {"at_400_°C": {"log10_of_hops_per_s": {"r²SCAN": 3.9, "HSE06": 3.5, "PBEsol": 5.1}, "factor_at_1_GPa_of_pressure": {"r²SCAN": 1.6, "HSE06": 1.5, "PBEsol": 1.6}, "range_of_the_methods_in_decades": 1.6}}}, "agreement_of_the_methods": "Each of the defect's volumes and slopes has 3 methods. Of the 14 that aren't close to zero, they agree on every sign, and their range is a median 9% of the largest size.", "series_in_r²SCAN": {"hydrostatic_pressure": {"volume_change_%": [-1.5, 0.0, 1.5], "pressure_GPa": [2.63, 0.0, -2.44], "lowest_form": {"mean_distance_from_Ge_to_its_4_nearest_O_Å": [1.747, 1.748, 1.749]}, "saddle": {"mean_distance_from_Ge_to_its_4_nearest_O_Å": [1.856, 1.86, 1.863]}, "barrier_eV": [1.146, 1.217, 1.28]}, "biaxial_strain_on_(0 0 1)_unless_another_is_named": {"strain_%": [-2.0, -1.0, 0.0, 1.0, 2.0], "stress_GPa": [-5.35, -2.6, 0.0, 2.47, 4.81], "volume_change_per_unit_strain": 1.0, "lowest_form": {"plane": ["(1 0 0)", "(1 0 0)", null, "(0 0 1)", "(0 0 1)"], "mean_distance_from_Ge_to_its_4_nearest_O_Å": [1.745, 1.747, 1.748, 1.749, 1.749]}, "saddle": {"plane": ["(0 1 0)", "(0 1 0)", null, "(0 0 1)", "(0 0 1)"], "mean_distance_from_Ge_to_its_4_nearest_O_Å": [1.857, 1.859, 1.86, 1.864, 1.868]}, "barrier_eV": [0.905, 1.061, 1.217, 1.072, 0.929]}, "uniaxial_stress_along_[1 1 0]_unless_another_is_named": {"strain_%": [-1.0, 0.0, 1.0], "stress_GPa": [-1.76, 0.0, 1.7], "volume_change_per_unit_strain": 0.34, "lowest_form": {"direction": ["[1 0 1]", null, "[1 0 -1]"], "mean_distance_from_Ge_to_its_4_nearest_O_Å": [1.748, 1.748, 1.748]}, "saddle": {"direction": ["[1 0 -1]", null, "[1 -1 0]"], "mean_distance_from_Ge_to_its_4_nearest_O_Å": [1.861, 1.86, 1.863]}, "barrier_eV": [1.065, 1.217, 1.164]}}, "run_times": ["r²SCAN relaxation and search for lower states of the perfect supercell, in the DFT code (160 atoms): 91 s on 16 vCPUs (AMD EPYC).", "r²SCAN relaxation and search for lower states, in the DFT code (161 atoms): 738 s on 16 vCPUs (Intel Xeon).", "r²SCAN relaxations and searches for lower states under strain of the perfect supercell, in the DFT code, 7 runs (160 atoms): 141 to 301 s each on 16 vCPUs (AMD EPYC).", "r²SCAN relaxations and searches for lower states under strain, in the DFT code (161 atoms): 1,862 s on 16 vCPUs (Intel Xeon).", "r²SCAN saddle search and search for lower states, in the DFT code (161 atoms): 534 s on 16 vCPUs (Intel Xeon).", "r²SCAN saddle searches and searches for lower states under strain, in the DFT code (161 atoms): 1,822 s on 16 vCPUs (AMD EPYC 9755).", "HSE06 relaxation and search for lower states of the perfect supercell, in the DFT code (160 atoms): 33 s on one H200.", "HSE06 relaxation and search for lower states, in the DFT code (161 atoms): 1,168 s on 16 vCPUs (AMD EPYC).", "HSE06 saddle search and search for lower states, in the DFT code (161 atoms): 2,519 s on 16 vCPUs (Intel Xeon).", "PBEsol relaxation and search for lower states of the perfect supercell, in the DFT code (160 atoms): 94 s on 8 vCPUs (AMD EPYC).", "PBEsol relaxation and search for lower states, in the DFT code (161 atoms): 406 s on 8 vCPUs (Intel Xeon).", "PBEsol saddle search and search for lower states, in the DFT code (161 atoms): 587 s on 8 vCPUs (Intel Xeon)."]}